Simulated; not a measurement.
{"material": "amorphous Sr₀.₆Ca₀.₄O₁ on GaN", "family": "amorphous insulators on GaN and silicon carbide", "design": {"channel": "GaN", "host": "Sr", "guest": "Ca", "share": 0.4, "nitrogen": 0}, "what": "one cell of amorphous Sr₀.₆Ca₀.₄O₁", "formula": "Ca21Sr31O52", "method": "Quenched from the melt with the learned potential PET-MAD, which also gave the vibrations, and relaxed with its cell in r²SCAN (our DFT code). The gap with vibrations is from one snapshot, so its difference from the gap at rest is noisy. A gap is at Γ. It passes over one filled level for every 20 anions, and up to as many empty ones that are spread over fewer than ten atoms. Our DFT code is version 0.2.0, and VASP is version 6.6.1, in our patched build r10. PET-MAD gives forces in two ways, as the gradient of its energy and by a quicker direct prediction, which needn't agree with it. This cell was quenched with the gradient, and the glasses in the method's own check against measurements with the direct forces. The optical permittivity is from r²SCAN in VASP.", "check_against_measurements": {"summary": "Barriers for holes were compared with 18 photoemission values from three groups, mostly of simple oxides on GaN. A change of insulator within one group's values was 0.63 eV off, against 1.03 eV for predicting no change, but among the metal oxides alone it was hardly better than predicting no change. Barriers for electrons failed the same check (1.6 eV off, no better than no change), and oxynitrides, the interface's own dipole and the other properties are unchecked.", "properties": {"barrier for holes": {"bar": "missed, with an error in a change of 0.63 eV, where 0.5 was allowed and predicting no change gives 1.03", "least_change_taken_as_resolved": "0.65 eV"}}, "failed": {"barrier for electrons": "an error in a change of 1.63 eV, against a bar of 0.50 and 1.60 for predicting no change"}}, "known_limit": "Against 12 measured cases on GaN and SiC, ten of this method's conduction edges were within about 0.8 eV, as often high as low. MgO's was about 3 eV too low, and that of an oxide of Al and Ti 1.5 eV too high. So a change in the barrier for electrons between insulators was no better than predicting none.", "caveats": ["By our own rule, a cell is partly crystallised if its cations' strongest Bragg peak is over half a perfect crystal's. Glassy ones have 0.15 to 0.4 of it, and some lie between.", "The hybrid's gaps of these glasses can miss those of real films by about 2 eV either way. Silica's is 9.9 eV against a measured 8.9 (Afanas'ev and Stesmans, 2000), and MgO's barriers on GaN are 2.3 eV for holes and 0.1 for electrons, against a measured 1.2 and 2.8 (Supardan and colleagues, 2019)."], "quench_ps": 13.8, "partly_crystallised": false, "density_g_cm3": 3.901, "optical_permittivity_zz": 3.382, "gap_ev": {"r2scan": 2.874, "hse06": 3.793, "dielectric_dependent_pbe0": 4.897, "dielectric_dependent_pbe0_with_vibrations": 4.677}, "cations": {"Ca": {"anions_around": 4.952, "median_bond_angstrom": 2.347}, "Sr": {"anions_around": 5.29, "median_bond_angstrom": 2.513}}, "largest_force_left_ev_angstrom": 0.026, "structure_from_learned_potential": {"lattice_angstrom": [[12.504, 0.0, 0.0], [0.0, 12.504, 0.0], [0.0, 0.0, 12.504]], "sites_fractional": [["O", 0.9225, 0.8537, 0.7638], ["O", 0.2061, 0.1578, 0.9494], ["O", 0.392, 0.093, 0.8165], ["Sr", 0.0586, 0.3894, 0.3693], ["O", 0.4185, 0.3751, 0.4447], ["O", 0.1718, 0.6261, 0.7119], ["Sr", 0.7531, 0.1618, 0.3719], ["Sr", 0.7022, 0.1861, 0.8949], ["Sr", 0.4634, 0.3917, 0.8611], ["O", 0.6421, 0.0536, 0.7693], ["Ca", 0.868, 0.2203, 0.1423], ["O", 0.9881, 0.2834, 0.0326], ["O", 0.9504, 0.4011, 0.5388], ["Sr", 0.9129, 0.4714, 0.9644], ["Sr", 0.1659, 0.3355, 0.0111], ["Sr", 0.0226, 0.1012, 0.3356], ["Ca", 0.5598, 0.5928, 0.2855], ["Sr", 0.8318, 0.6831, 0.2076], ["O", 0.8574, 0.6261, 0.8701], ["O", 0.4998, 0.4546, 0.1956], ["Ca", 0.6981, 0.4658, 0.7824], ["Ca", 0.8491, 0.6942, 0.7119], ["Ca", 0.249, 0.9591, 0.8925], ["Sr", 0.5428, 0.4783, 0.5578], ["O", 0.9399, 0.0566, 0.1679], ["O", 0.6567, 0.0192, 0.2901], ["Ca", 0.3845, 0.1649, 0.9759], ["O", 0.8447, 0.8033, 0.0425], ["O", 0.4252, 0.175, 0.2902], ["O", 0.5679, 0.356, 0.71], ["Ca", 0.5767, 0.1223, 0.1441], ["O", 0.4264, 0.0246, 0.0704], ["O", 0.1614, 0.9721, 0.7215], ["O", 0.1806, 0.5228, 0.4645], ["Sr", 0.0347, 0.0766, 0.0017], ["O", 0.4303, 0.9085, 0.2988], ["Ca", 0.3208, 0.4919, 0.3574], ["O", 0.4591, 0.6168, 0.6866], ["O", 0.6316, 0.1479, 0.5145], ["Ca", 0.5366, 0.3299, 0.3147], ["O", 0.911, 0.2681, 0.3103], ["O", 0.0895, 0.6362, 0.0005], ["O", 0.8018, 0.35, 0.8674], ["Sr", 0.4843, 0.8369, 0.1137], ["Ca", 0.225, 0.754, 0.0542], ["Ca", 0.9871, 0.0264, 0.7254], ["Ca", 0.6265, 0.4052, 0.0715], ["O", 0.644, 0.7401, 0.2064], ["Sr", 0.2111, 0.9855, 0.5023], ["O", 0.5377, 0.2622, 0.9901], ["Sr", 0.0669, 0.6772, 0.412], ["O", 0.6905, 0.27, 0.2071], ["Ca", 0.7989, 0.4204, 0.2697], ["Sr", 0.4971, 0.0564, 0.4183], ["O", 0.1303, 0.2195, 0.4448], ["O", 0.9367, 0.5464, 0.3141], ["Sr", 0.7853, 0.9404, 0.1649], ["Sr", 0.8286, 0.5374, 0.4961], ["O", 0.6764, 0.0296, 0.0238], ["O", 0.3563, 0.8228, 0.9357], ["Sr", 0.5123, 0.1753, 0.6684], ["Sr", 0.3081, 0.6421, 0.5747], ["Sr", 0.6005, 0.7394, 0.6637], ["Ca", 0.3277, 0.0374, 0.2204], ["Sr", 0.7767, 0.9288, 0.8849], ["O", 0.4296, 0.6334, 0.4067], ["O", 0.0763, 0.4127, 0.8457], ["Sr", 0.6062, 0.8446, 0.3591], ["O", 0.3176, 0.4839, 0.9436], ["Ca", 0.3583, 0.5154, 0.1119], ["Sr", 0.0781, 0.566, 0.1732], ["O", 0.5854, 0.5206, 0.9258], ["Sr", 0.097, 0.7894, 0.6711], ["O", 0.1155, 0.8951, 0.0111], ["O", 0.6892, 0.8562, 0.5328], ["O", 0.1397, 0.7318, 0.2279], ["Sr", 0.3066, 0.7679, 0.324], ["Sr", 0.2328, 0.151, 0.722], ["O", 0.3526, 0.1117, 0.5471], ["O", 0.9107, 0.0552, 0.5168], ["Ca", 0.9607, 0.2671, 0.8401], ["O", 0.9459, 0.6968, 0.5595], ["Sr", 0.0894, 0.4628, 0.6454], ["O", 0.3714, 0.6892, 0.148], ["O", 0.0471, 0.1952, 0.7012], ["O", 0.2159, 0.4424, 0.2049], ["O", 0.7155, 0.5872, 0.646], ["O", 0.1739, 0.986, 0.3033], ["Ca", 0.3091, 0.237, 0.4284], ["Ca", 0.9792, 0.2267, 0.5475], ["Sr", 0.707, 0.6668, 0.9829], ["Ca", 0.0536, 0.886, 0.2001], ["O", 0.7811, 0.5091, 0.1125], ["Ca", 0.9772, 0.7628, 0.937], ["Sr", 0.518, 0.9623, 0.8871], ["O", 0.894, 0.0906, 0.8659], ["O", 0.9086, 0.8336, 0.3019], ["Sr", 0.875, 0.8606, 0.4805], ["Sr", 0.7327, 0.0268, 0.6121], ["Ca", 0.1743, 0.5551, 0.8695], ["O", 0.6133, 0.7881, 0.8555], ["Sr", 0.4463, 0.6609, 0.8713], ["O", 0.6691, 0.4768, 0.3841], ["O", 0.2024, 0.7953, 0.5031]]}, "structure_after_r2scan": {"lattice_angstrom": [[12.326, -0.133, -0.528], [-0.133, 12.489, 0.547], [-0.528, 0.547, 12.186]], "sites_fractional": [["O", 0.8678, 0.884, 0.7512], ["O", 0.2097, 0.137, 0.0448], ["O", 0.3747, 0.1985, 0.781], ["Sr", 0.0941, 0.3951, 0.3946], ["O", 0.4401, 0.3533, 0.4544], ["O", 0.2475, 0.5725, 0.724], ["Sr", 0.7702, 0.1347, 0.3605], ["Sr", 0.6508, 0.2164, 0.8738], ["Sr", 0.424, 0.3901, 0.83], ["O", 0.6164, 0.0762, 0.7473], ["Ca", 0.8649, 0.2345, 0.1333], ["O", 0.9895, 0.2948, 0.0257], ["O", 0.9932, 0.4108, 0.555], ["Sr", 0.9018, 0.495, 0.9928], ["Sr", 0.1783, 0.3124, 0.0809], ["Sr", 0.0304, 0.1085, 0.3502], ["Ca", 0.6097, 0.5772, 0.2678], ["Sr", 0.8665, 0.6901, 0.2058], ["O", 0.803, 0.6395, 0.872], ["O", 0.5096, 0.4444, 0.2091], ["Ca", 0.6695, 0.4981, 0.8053], ["Ca", 0.9053, 0.6093, 0.7351], ["Ca", 0.2178, 0.9334, 0.8914], ["Sr", 0.5848, 0.4932, 0.5515], ["O", 0.9264, 0.067, 0.175], ["O", 0.6442, 0.0095, 0.2743], ["Ca", 0.361, 0.1679, 0.9607], ["O", 0.8316, 0.8238, 0.0398], ["O", 0.4232, 0.1582, 0.256], ["O", 0.5794, 0.3623, 0.7252], ["Ca", 0.5715, 0.1491, 0.1434], ["O", 0.3726, 0.9831, 0.9939], ["O", 0.1585, 0.9641, 0.7056], ["O", 0.2238, 0.5583, 0.4006], ["Sr", 0.023, 0.0889, 0.0059], ["O", 0.423, 0.8953, 0.2742], ["Ca", 0.368, 0.4822, 0.3254], ["O", 0.5162, 0.6147, 0.687], ["O", 0.6346, 0.1688, 0.4744], ["Ca", 0.5731, 0.3165, 0.3435], ["O", 0.9274, 0.2708, 0.3195], ["O", 0.0529, 0.631, 0.0134], ["O", 0.7628, 0.3673, 0.9293], ["Sr", 0.5189, 0.8919, 0.1079], ["Ca", 0.1896, 0.7491, 0.0557], ["Ca", 0.9801, 0.033, 0.7294], ["Ca", 0.6304, 0.4022, 0.0674], ["O", 0.6585, 0.7503, 0.2025], ["Sr", 0.234, 0.9607, 0.4925], ["O", 0.5137, 0.2714, 0.9939], ["Sr", 0.0796, 0.6893, 0.4188], ["O", 0.7004, 0.2702, 0.2079], ["Ca", 0.8207, 0.417, 0.281], ["Sr", 0.5016, 0.0365, 0.3986], ["O", 0.1431, 0.2133, 0.4776], ["O", 0.9613, 0.5445, 0.3179], ["Sr", 0.7784, 0.9352, 0.1785], ["Sr", 0.8638, 0.5384, 0.4992], ["O", 0.6322, 0.0346, 0.0175], ["O", 0.243, 0.7545, 0.8792], ["Sr", 0.5041, 0.2164, 0.6166], ["Sr", 0.3464, 0.6087, 0.5608], ["Sr", 0.6707, 0.7455, 0.7015], ["Ca", 0.3018, 0.0316, 0.1843], ["Sr", 0.751, 0.9628, 0.8901], ["O", 0.4873, 0.6278, 0.3944], ["O", 0.0066, 0.4756, 0.8221], ["Sr", 0.5933, 0.8059, 0.3719], ["O", 0.2747, 0.4268, 0.9517], ["Ca", 0.3979, 0.5014, 0.0689], ["Sr", 0.1308, 0.5567, 0.2018], ["O", 0.5331, 0.537, 0.9472], ["Sr", 0.1587, 0.7578, 0.6866], ["O", 0.0825, 0.9007, 0.0005], ["O", 0.6836, 0.8687, 0.5352], ["O", 0.1286, 0.747, 0.2298], ["Sr", 0.3182, 0.7368, 0.3136], ["Sr", 0.2262, 0.1481, 0.6598], ["O", 0.3671, 0.094, 0.523], ["O", 0.9082, 0.0641, 0.5304], ["Ca", 0.9254, 0.2943, 0.8469], ["O", 0.985, 0.6973, 0.5906], ["Sr", 0.1239, 0.4106, 0.7034], ["O", 0.3099, 0.6231, 0.1495], ["O", 0.0537, 0.2161, 0.7248], ["O", 0.2266, 0.3719, 0.2594], ["O", 0.7507, 0.5707, 0.6444], ["O", 0.1718, 0.9994, 0.3022], ["Ca", 0.3116, 0.2316, 0.381], ["Ca", 0.9762, 0.2363, 0.5513], ["Sr", 0.6772, 0.6872, 0.0026], ["Ca", 0.0456, 0.9004, 0.2068], ["O", 0.7596, 0.5315, 0.1344], ["Ca", 0.9437, 0.7827, 0.9251], ["Sr", 0.4813, 0.9831, 0.8316], ["O", 0.8741, 0.1156, 0.8551], ["O", 0.9205, 0.8342, 0.3303], ["Sr", 0.8822, 0.8586, 0.5259], ["Sr", 0.7257, 0.037, 0.614], ["Ca", 0.1668, 0.5634, 0.8918], ["O", 0.5707, 0.8129, 0.8634], ["Sr", 0.424, 0.6744, 0.8325], ["O", 0.7023, 0.463, 0.396], ["O", 0.248, 0.7732, 0.5157]]}, "run_times": ["r²SCAN and HSE06 on the channel's crystal in our DFT code (4 atoms): 11 s on 16 vCPUs (Intel Xeon).", "melt and quench of the insulator on the channel with PET-MAD, 10 runs (287 atoms): 1,364 to 3,311 s each on 16 vCPUs (AMD EPYC).", "r²SCAN relaxation of the stack in our DFT code, 10 runs (377 atoms): 478 to 1,811 s each on 16 vCPUs (AMD EPYC, Intel Xeon).", "melt, quench and vibrations of the glass with PET-MAD, on its energy's gradient, 6 runs (104 atoms): 2,896 to 4,049 s each on 4 vCPUs (AMD EPYC).", "r²SCAN relaxation of the glass in our DFT code, 6 runs (104 atoms): 181 to 706 s each on 16 vCPUs (AMD EPYC).", "levels of the glass in our DFT code, once with HSE06 and twice with dielectric-dependent PBE0, 6 runs (104 atoms): 268 to 475 s each on 16 vCPUs (AMD EPYC, Intel Xeon)."]}